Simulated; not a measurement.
{"formula": "TaNb5Rh2", "space_group": "P-4m2", "property": "orbital make-up of the electronic states", "method": {"name": "r²SCAN, with Löwdin's projections of the states", "program": "our DFT code", "known_error": "In our tests on 61 crystals, our DFT code and VASP agreed within 0.05 eV on a centre and 1 point on a share nine times in ten, but another choice of orbitals often changes a share by 10 to 60% of itself, and typically moves a centre by 0.1 eV, or by 0.3 for an early metal's d and 0.7 for a metal's p."}, "notes": ["Our DFT code projects the states on free atoms' orbitals, made orthogonal by Löwdin's method, and our own script averages over energy, so counts and shares are approximate.", "A shell's centre is the mean energy of the middle 80% of its filled states, over all its element's atoms, and its marks are the means around their 10% and 90% points. Its count includes its share of the bonds, so a formally empty shell has one too.", "Energies are from the Fermi level, and states are counted down to −12 eV, or −17 for Ta 5d and Nb 4d. A shell may have gaps between its marks, so its centre is a mean and needn't be a level. Weight in a distant band can pull a mark far out, and the centre too.", "Densities of states are of both spins, and are converged to about 5%, except beside narrow peaks and in dips. Those at the Fermi level are averaged over about 0.1 eV, so beside a steep edge they take in its tail.", "The rest of the states lies in shells that aren't named, such as most elements' outer s, or in no orbital, as between the atoms. Most metals' empty p shells aren't projected on, so their neighbours' counts and shares take in part of that weight.", "These states are calculated without spin–orbit coupling, which would split Ta 5d."], "structure": {"cell": {"a": 5.136, "c": 5.168}, "sites": [["Ta", "1a", 0, 0, 0], ["Nb", "1d", 0, 0, 0.5], ["Nb", "4k", 0.2494, 0.5, 0.2495], ["Rh", "2g", 0, 0.5, 0.7521]], "relaxed_in": "r²SCAN", "starting_structure": "a calculated one from the Open Quantum Materials Database"}, "values": {"filled_shells": {"Ta 5d": {"electrons_per_atom": 3.9, "centre_eV": -2.33, "lower_mark_eV": -4.4, "upper_mark_eV": -0.7}, "Nb 4d": {"electrons_per_atom": 4.2, "centre_eV": -2.31, "lower_mark_eV": -4.4, "upper_mark_eV": -0.6}, "Rh 4d": {"electrons_per_atom": 8.1, "centre_eV": -3.28, "lower_mark_eV": -4.4, "upper_mark_eV": -1.4}}, "states_at_the_fermi_level_per_eV_per_atom": 0.51, "mean_states_per_eV_per_atom_in_ranges_from_the_fermi_level": {"−1.5 to 0 eV": 0.95, "−0.3 to 0 eV": 0.54, "0 to 0.3 eV": 0.75, "0 to 1.5 eV": 0.94}, "shares_at_the_fermi_level_percent": {"Nb 4d": 64, "Rh 4d": 18, "Ta 5d": 10, "the rest": 8}, "states_at_the_fermi_level_per_eV_per_atom_of_its_element": {"Ta 5d": 0.4, "Nb 4d": 0.53, "Rh 4d": 0.37}}, "ground_state": {"method": "r²SCAN", "program": "our DFT code", "energy_above_hull_meV_per_atom": 0, "magnetic_order": "none"}, "notes_on_the_results": {"notes": ["Within 1.5 eV of the Fermi level the density of states, per eV and atom and averaged over about 0.1 eV, is highest (1.64) at +0.40 eV. It stays above half of that from +0.18 to +1.08 eV. Within 1.5 eV of the Fermi level it is lowest (0.44) at the upper end of that range."]}, "run_times": {"this_property": ["Our DFT code, r²SCAN single point with density of states (8 atoms, 7×7×7 k-mesh, 13×13×13 k-mesh for the density of states): 23 s on 16 vCPUs (AMD EPYC)."]}}